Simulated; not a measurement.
{"formula": "Ca3WN4", "space_group": "Pmn2_1", "property": "elastic stiffness", "method": {"name": "r²SCAN, from the stresses under strains of about 1% with the atoms relaxed, at 0 K", "program": "dft", "known_error": "In our tests of r²SCAN on semiconductors and insulators without moments, the bulk modulus was typically 6% from the measured one (167 crystals), and the shear modulus 4%, mostly too high (57)."}, "notes": ["The constants are the independent ones, in Voigt's notation, with x along a and y in the plane of a and b.", "The first three moduli are a polycrystal's, as Hill's means of Reuss's and Voigt's bounds, and they give the sound speeds and the Debye temperature. The hydrostatic bulk modulus is a single crystal's, in the limit of zero pressure. The minimum conductivity is Cahill's estimate of what vibrations alone would carry in the same solid fully disordered, at high temperature, and isn't the crystal's.", "An elastically stable crystal can still have unstable vibrations.", "The values leave out spin–orbit coupling.", "The remaining notes are on the crystal's structure and ground state.", "The gap in r²SCAN is typically 20 to 30% too narrow, by our tests."], "caution": "Some of these results are doubtful; see the notes after them.", "structure": {"cell": {"a": 7.631, "b": 6.594, "c": 5.235}, "sites": [["Ca", "2a", 0, 0.152, 0], ["Ca", "4b", 0.2438, 0.3277, 0.4998], ["W", "2a", 0, 0.8243, 0.459], ["N", "2a", 0, 0.1048, 0.5358], ["N", "2a", 0, 0.8208, 0.1086], ["N", "4b", 0.2115, 0.6875, 0.54]], "relaxed_in": "r²SCAN", "starting_structure": "a calculated one from the Open Quantum Materials Database"}, "values": {"bulk_modulus_GPa": 86.4, "shear_modulus_GPa": 30.3, "young_modulus_GPa": 81.5, "poisson_ratio": 0.34, "elastically_stable": true, "elastic_constants_GPa": {"C11": 147, "C12": 102, "C13": 71.6, "C22": 150, "C23": 69.0, "C33": 78.3, "C44": 58.0, "C55": 62.2, "C66": 15.1}, "density_g_per_cm3": 4.54, "hydrostatic_bulk_modulus_GPa": 77.3, "bulk_modulus_bounds_GPa": [77.3, 95.6], "shear_modulus_bounds_GPa": [24.8, 35.9], "universal_anisotropy_index": 2.5, "bulk_over_shear_modulus": 2.85, "young_moduli_along_x_y_z_GPa": [65.0, 70.6, 38.7], "linear_compressibilities_along_x_y_z_per_TPa": [0.52, 1.11, 11.3], "longitudinal_sound_speed_km_per_s": 5.29, "transverse_sound_speed_km_per_s": 2.58, "mean_sound_speed_km_per_s": 2.9, "debye_temperature_K": 340, "minimum_lattice_thermal_conductivity_W_per_m_K": 0.9}, "ground_state": {"method": "r²SCAN", "program": "dft", "energy_above_hull_meV_per_atom": 0, "magnetic_order": "none"}, "notes_on_the_results": {"notes": ["The crystal is so anisotropic that its polycrystal's shear modulus, and what follows from that, is only a rough guide."]}, "run_times": {"this_property": ["r²SCAN relaxation in a fixed cell for the elastic constants, 7 runs (16 atoms, 72 k-points): from 14 s (3 steps) to 23 s (5 steps) on 16 vCPUs (AMD EPYC), summing to 2.0 min."]}}